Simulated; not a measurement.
{"formula": "Ce2AuSi3", "space_group": "P-6m2", "property": "relaxed structure and formation energy", "method": {"name": "r²SCAN", "program": "our DFT code", "known_error": "On alloys and other crystals with few anions or none in our tests, it missed measured formation enthalpies by 0.05 eV per atom and volumes by 1.5% on average. Its competing phases and elements may have used any of our builds. Put on one zero, their energies agreed within 0.13 meV per atom in nine of ten, but about one magnetic run in fifty ended in another state."}, "notes": ["A learned potential took the relaxation's first steps, and DFT finished it. No distortion of lower symmetry was looked for, except any that an order of spins or orbitals brings, so the crystal may be unstable against one.", "The values with spin–orbit coupling rest on a further run, with no atom moved and the spins started along c. All the others leave it out. In our tests on six compounds, our DFT code and VASP differed by 0.01 eV per atom on average in the coupling's effect on the formation energy.", "The hull is built from a list of measured and predicted phases of these elements, in the same method. Most of those were relaxed by a learned potential and then loosely by DFT, which in a few left the potential's cell as it was.", "In our tests the cohesive energies of 22 transition metals missed by 0.4 eV per atom on average, and a compound carries its elements' errors in proportion.", "The states at the Fermi level are averaged over about 0.1 eV.", "A label such as Si1 counts that element's sites, in the structure's order.", "The formation energy is relative to fcc Ce, fcc Au and diamond Si.", "r²SCAN leaves the 4f electron of trivalent Ce at the Fermi level, which can make an insulator a metal. A partly filled 4f shell has several states in r²SCAN, and a calculation can end in one that is up to 0.1 eV per atom above the lowest.", "r²SCAN can give a metal moments that are too large, or that the real one lacks, and can choose the wrong order.", "The moment on Ce is the spin alone, without the orbital moment, which opposes the spin and is usually larger."], "caution": "Some of these results are doubtful; see the notes after them.", "values": {"formation_energy_eV_per_atom": -0.786, "energy_above_hull_meV_per_atom": 54, "cohesive_energy_eV_per_atom": 5.01, "band_gap_eV": 0.0, "states_at_fermi_level_per_eV_per_atom": 1.01, "unenhanced_sommerfeld_coefficient_mJ_per_K2_per_mol_of_atoms": 2.37, "density_g_per_cm3": 7.27, "volume_Å3_per_atom": 21.36, "magnetic_order": "antiferromagnetic", "kind_of_order_is_decided_in_this_method": false, "net_moment_μB_per_formula_unit": 0.0, "formation_energy_with_spin_orbit_eV_per_atom": -0.805, "band_gap_with_spin_orbit_eV": 0.0, "states_at_fermi_level_with_spin_orbit_per_eV_per_atom": 1.06, "dimensions_of_bonding": 3, "is_polar": false, "nearest_neighbours_Å": {"Au–Si": 2.43, "Si–Si": 2.43, "Ce–Si": 3.18}, "neighbours": {"Ce": "9 Si (6 at 3.18 and 3 at 3.23 Å) and 3 Au at 3.23 Å", "Au": "3 Si at 2.43 Å and 6 Ce at 3.23 Å", "Si1": "3 Si at 2.43 Å and 6 Ce at 3.18 Å", "Si2": "3 Au at 2.43 Å and 6 Ce at 3.23 Å", "Si3": "3 Si at 2.43 Å and 6 Ce at 3.18 Å"}, "lowest_mixture_of_other_formulas": [{"formula": "Ce3Au2Si4", "space_group": "C2/m", "share_of_atoms": 0.75, "formation_energy_eV_per_atom": -0.855, "structure_is_from": "OQMD"}, {"formula": "CeSi2", "space_group": "I4_1/amd", "share_of_atoms": 0.25, "formation_energy_eV_per_atom": -0.676, "structure_is_from": "the Materials Project"}], "energy_above_that_mixture_meV_per_atom": 25}, "structure": {"cell": {"a": 4.202, "c": 8.38}, "sites": [["Ce", "2g", 0, 0, 0.2553], ["Au", "1c", "1/3", "2/3", 0], ["Si", "1d", "1/3", "2/3", 0.5], ["Si", "1e", "2/3", "1/3", 0], ["Si", "1f", "2/3", "1/3", 0.5]], "relaxed_in": "r²SCAN", "before_relaxation": {"source": "a calculated one, made by putting other elements into a structure from the Materials Project or the Crystallography Open Database and relaxing it with the learned potential PET-OMat", "space_group": "P-6m2", "cell": {"a": 4.193, "c": 8.237}, "sites": [["Ce", "2g", 0, 0, 0.2592], ["Au", "1c", "1/3", "2/3", 0], ["Si", "1d", "1/3", "2/3", 0.5], ["Si", "1e", "2/3", "1/3", 0], ["Si", "1f", "2/3", "1/3", 0.5]]}}, "notes_on_the_results": {"notes": ["The crystal lies 54 meV per atom above another structure of this formula, one from OQMD in space group Fmmm. That structure has a formation energy of −0.839 eV per atom and 21.5 Å³ per atom, and is listed with 12 atoms in its primitive cell. On its own mesh of k-points, that structure's gap is zero in r²SCAN.", "The relaxed crystal is itself among the listed phases, one built by analogy with a form of Ce₂CuSi₃.", "The magnetic order is undecided, since the lowest states are too close to rank with confidence."]}, "run_times": {"relaxation_and_ground_state": ["Our DFT code, r²SCAN single point, 2 runs (6 atoms): 8 s (500 k-points, light settings) and 15 s (108 k-points, spin-polarised) on 4 vCPUs (Intel Xeon).", "Our DFT code, r²SCAN single point, 3 runs (12 atoms, spin-polarised): from 16 s to 88 s (both of those: 250 k-points, light settings) on 16 vCPUs (Intel Xeon), summing to 3.0 min.", "Our DFT code, r²SCAN relaxation, 7 runs (spin-polarised): from 42 s (6 atoms, 405 k-points, 6 steps) to 19 min (12 atoms, 135 k-points, 5 steps) on 16 vCPUs, summing to 83 min.", "Our DFT code, r²SCAN relaxation (12 atoms, 432 k-points, spin-polarised, 5 steps): 16 min on 32 vCPUs (AMD EPYC).", "Our DFT code, r²SCAN single point, 6 runs (spin-polarised): from 71 s (6 atoms, 500 k-points, light settings) to 3.0 min (6 atoms, 864 k-points) on 4 vCPUs (Intel Xeon), summing to 12 min.", "Our DFT code, r²SCAN single point, 12 runs (12 atoms, spin-polarised): from 71 s (250 k-points, light settings) to 19 min (432 k-points) on 16 vCPUs, summing to 1.7 h.", "Our DFT code, r²SCAN relaxation (12 atoms, 168 k-points, spin-polarised, 4 steps): 35 s on 16 vCPUs (Intel Xeon).", "Our DFT code, r²SCAN relaxation, with its SCF unconverged, 4 runs (12 atoms, spin-polarised): from 1.7 min (168 k-points) to 4.6 min (432 k-points) on 16 vCPUs, summing to 14 min.", "Our DFT code, r²SCAN single point with band energies (12 atoms, 432 k-points, bands at 186 k-points, spin-polarised): 76 s on 16 vCPUs (Intel Xeon).", "Our DFT code, r²SCAN single point with density of states (12 atoms, 72 k-points, 576-point k-mesh for the density of states, spin-polarised): 43 s on 16 vCPUs (Intel Xeon).", "Our DFT code, r²SCAN+SOC single point with density of states (12 atoms, 72 k-points, 576-point k-mesh for the density of states): 66 s on 16 vCPUs (Intel Xeon).", "Together these used 64 vCPU-hours."]}}